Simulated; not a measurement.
{"formula": "YTiSi2O7", "space_group": "C2", "property": "a calculation that gave no result", "of": {"calculation": "magnetocrystalline anisotropy", "settings": {"functional": "r2SCAN", "self-consistent": false}}, "method": {"name": "magnetocrystalline anisotropy, for the crystal as relaxed in r²SCAN+U (U = 1.4 eV on Ti)", "program": "dft"}, "notes": ["The remaining notes are on the crystal's structure and ground state.", "r²SCAN+U can choose the wrong magnetic order, or give one to a crystal that really has none.", "A U can give moments to a compound with one d electron that really has none, as it does the metal SrVO₃, and VO₂, whose ions really pair."], "caution": "The crystal's structure or ground state is in some doubt; see the notes after the results.", "structure": {"cell": {"a": 6.653, "b": 8.604, "c": 4.641, "beta": 100.57}, "sites": [["Y", "2a", 0, 0, 0], ["Ti", "2a", 0, 0.614, 0], ["Si", "4c", 0.2206, 0.293, 0.4142], ["O", "2b", 0, 0.2433, 0.5], ["O", "4c", 0.1187, 0.8003, 0.2797], ["O", "4c", 0.2104, 0.453, 0.228], ["O", "4c", 0.2354, 0.6463, 0.791]], "relaxed_in": "r²SCAN+U (U = 1.4 eV on Ti)", "starting_structure": "a calculated one from the Alexandria database"}, "ground_state": {"method": "r²SCAN+U", "program": "dft", "energy_above_hull_meV_per_atom": 0, "magnetic_order": "ferromagnetic", "kind_of_order_is_decided_in_this_method": false}, "notes_on_the_results": {"notes": ["The anisotropy is not settled, since second variation couldn't be solved, and self-consistent runs alone aren't made for an order of so low a symmetry. The finest k-mesh has 75 points, with a smearing of 0.05 eV.", "The remaining notes are on the crystal's structure and ground state.", "The magnetic order is undecided, since the lowest states are too close to rank with confidence.", "The gap depends on the order: in r²SCAN+U and on the same k-points, another state, with opposed spins and no net moment, has a gap that is 0.08 eV wider."]}, "run_times": {"this_calculation": ["r²SCAN single point with force-theorem magnetic anisotropy, stopped by an error (11 atoms, 75 k-points, spin-polarised): 19 s on 16 vCPUs (AMD EPYC).", "r²SCAN single point (11 atoms, 75 k-points, spin-polarised): 30 s on 4 vCPUs (AMD EPYC).", "pymatgen, Ewald sums of magnetic dipoles: 1 s on 4 vCPUs (Intel Xeon).", "Together these used 7.1 vCPU-minutes."]}}